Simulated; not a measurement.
{"property": "hyperfine couplings of a paramagnetic defect, as ESR and ENDOR would see them", "host": "crystalline InGaZnO₄, with Ga and Zn ordered in rows", "formula": "InGaZnO4", "defect": "Ga on a site of Zn next to Zn on a site of Ga", "symbol": "Ga_Zn–Zn_Ga", "charge": 1, "spin_S": "1/2", "method": "Every coupling is calculated by DFT, and not measured, in the plane-wave PAW program VASP 6.6.1 (a patched build), with the tensors as in Szász, Hornos, Marsman and Gali (Phys. Rev. B 88, 075202). Each is under its method's name: the screened hybrid HSE06; DD-PBE0, an unscreened hybrid with a share of 1/ε∞ = 0.247 of exact exchange (with ε∞ from r²SCAN in our DFT code); the meta-GGA r²SCAN; or the GGA PBEsol. With less exact exchange a trapped carrier tends to spread further. The cell has 168 sites, on r²SCAN's lattice from our DFT code, with the Γ point alone, a cutoff of 405 eV and the PAW files Ga_d_GW, In_d, O and Zn_GW. The starting structure and the spin came from an earlier search over sites, shapes and spins, in r²SCAN and HSE06 in our DFT code. HSE06 relaxed it at that spin, aiming at forces under 0.05 eV/Å. Each method was then made self-consistent at that one structure and spin, from HSE06's orbitals. The contact term includes VASP's perturbative term for the core's polarisation at O, which VASP finds with a GGA's potential in every method. It leaves out the frozen core's polarisation at Ga, In and Zn. The calculation is scalar-relativistic, with no spin–orbit coupling, and so has no g shift and no orbital term. It has no vibrations either. Nuclear spins, moments and abundances are from EasySpin's table, after Stone (IAEA INDC(NDS)-0658 and 0650). For Zn the quadrupole moment is from Stone's later table (INDC(NDS)-0833).", "lab_check": "For nuclei other than transition-metal guests' own, the method passed its check against 73 measured couplings of 45 centres: HSE06's median error in a coupling's size was 7%, with 65 within 30%. DD-PBE0's was 7%, r²SCAN's 10% and PBEsol's 19%. HSE06's median error in 16 measured quadrupole couplings' sizes was 8%, and 58 of 71 centres had the point group of their source's model. Signs weren't checked, and many of the measured values were read from abstracts or from others' tables. Another 8 measured centres have no finished calculation.", "known_error": "In tests in HSE06 on a few centres, the largest coupling of the atom with the most spin changed by up to 7% in a cell twice as large (5 centres, in SiC, AlN, Si₃N₄ and HfO₂), by up to 3% with a higher cutoff and finer grids (9 centres), and by under 1% when relaxed further (10). In the first two of those tests, weaker couplings changed by up to 11% and 6%. All of those were at the Γ point. For five more centres in smaller cells of InGaZnO₄, In₂O₃ and ZnO, three of them at a mean-value point, the higher cutoff and finer grids changed none by over 4%. In narrower gaps the spin reaches further, and the errors are larger: for Se⁺ in Si, in PBEsol, 512 sites on a mesh changed the nearest Si's coupling by about 20%, and a weaker one by over a factor of two. Each PAW file was tested on a few small radicals or free ions, against all-electron X2C in PySCF in the same functional, with the coupling's operator by our own code. Each isotope below has VASP's error in a for the worst test with s-like spin, and for the worst with pure p or d spin, whose a comes from polarisation alone, where there was such a test. Those errors are percentages of the all-electron HSE06 value, and a positive one lies on the side away from zero. With p or d spin, much of r²SCAN's and PBEsol's difference from HSE06 in a is this error in the core's treatment, so b and the atoms' spins compare the functionals more fairly. The field gradients weren't tested in that way. Quadrupole couplings of B, Zn, Ga, Ge and In may be somewhat off. Searching 61 defects again, with three times the random moves, found a lower state at 7 of their 183 stable charges (4%).", "definitions": "Couplings are for H = S·A·I, with the state's whole spin S, and include the sign of the isotope's magnetic moment. The isotropic part a is the contact term. The axial part b is half of the dipolar principal value of largest size, so an axial tensor has a + 2b along its axis and a − b across it. At g = 2, 28.0 MHz splits a line by 1 mT. Vzz is the electric field gradient's principal value of largest size, and η is |Vxx − Vyy|/|Vzz|. In the methods other than HSE06, b and Vzz are from the principal values whose axes lie nearest to HSE06's. An atom's spin is the net spin, in electrons, of all the space that is nearer to it than to any other atom, so a vacancy's is shared among its neighbours. The parts by angular momentum are those within its PAW sphere, which misses much of a diffuse orbital and can take in some of a neighbour's. Places are in Å from the defect's middle. They and the axes are in the Cartesian frame of the primitive cell below. A small v is a vacancy.", "structure_in_HSE06": {"in_words": "One Zn lies on a 5-fold site of Ga, with 5 O at 1.93 to 2.49 Å. One Ga lies on a 5-fold site of Zn, with 5 O at 1.86 to 2.32 Å. Those two atoms are 3.31 Å apart.", "atoms_as_element_x_y_z_spin": ["Zn -1.66 0.01 -0.03 0.01", "Ga 1.66 -0.01 0.03 0.00", "O 3.28 -0.88 0.33 0.00", "O 1.69 1.83 0.33 0.00", "O 0.09 -0.98 0.39 0.01", "O 1.60 -0.03 -1.87 0.00", "O -1.66 -0.02 -1.96 0.01", "O -3.26 -0.94 0.57 0.11", "O -1.72 1.92 0.45 0.01", "O 1.75 0.05 2.35 0.00", "O -1.72 -0.07 2.47 0.75"]}, "spin_on_all_atoms_by_element": {"HSE06": {"Ga": -0.01, "In": 0.0, "O": 1.0, "Zn": 0.02}, "DD-PBE0": {"Ga": -0.01, "In": 0.0, "O": 1.0, "Zn": 0.02}, "r²SCAN": {"Ga": -0.01, "In": -0.01, "O": 0.94, "Zn": 0.08}, "PBEsol": {"Ga": -0.01, "In": 0.0, "O": 0.89, "Zn": 0.12}}, "isotopes": {"⁶⁷Zn": {"I": "5/2", "γ/2π_MHz/T": 2.669, "Q_barn": 0.122, "natural_abundance_percent": 4.1, "tests_on_radicals": {"with s-like spin": {"all_electron_a_in_HSE06_MHz": 577, "VASP's_error_percent": {"HSE06": -2, "r²SCAN": -1, "PBEsol": 0}}, "VASP's_error_in_b_in_HSE06_percent": 3}}, "⁶⁹Ga": {"I": "3/2", "γ/2π_MHz/T": 10.248, "Q_barn": 0.171, "natural_abundance_percent": 60.108, "tests_on_radicals": {"with s-like spin": {"all_electron_a_in_HSE06_MHz": 1783, "VASP's_error_percent": {"HSE06": -1, "r²SCAN": -3, "PBEsol": 0}}, "with pure p spin": {"all_electron_a_in_HSE06_MHz": -310, "VASP's_error_percent": {"HSE06": 22, "r²SCAN": 31, "PBEsol": 5}}, "VASP's_error_in_b_in_HSE06_percent": -2}}, "¹⁷O": {"I": "5/2", "γ/2π_MHz/T": -5.774, "Q_barn": -0.0256, "natural_abundance_percent": 0.038, "tests_on_radicals": {"with s-like spin": {"all_electron_a_in_HSE06_MHz": -275, "VASP's_error_percent": {"HSE06": 3, "r²SCAN": 15, "PBEsol": 6}}, "with pure p spin": {"all_electron_a_in_HSE06_MHz": -58.8, "VASP's_error_percent": {"HSE06": 5, "r²SCAN": 69, "PBEsol": 19}}, "VASP's_error_in_b_in_HSE06_percent": 2}}, "¹¹⁵In": {"I": "9/2", "γ/2π_MHz/T": 9.386, "Q_barn": 0.77, "natural_abundance_percent": 95.71, "tests_on_radicals": {"with s-like spin": {"all_electron_a_in_HSE06_MHz": 3007, "VASP's_error_percent": {"HSE06": -3, "r²SCAN": 0, "PBEsol": 1}}, "with pure p spin": {"all_electron_a_in_HSE06_MHz": -489, "VASP's_error_percent": {"HSE06": -3, "r²SCAN": 2, "PBEsol": -2}}, "VASP's_error_in_b_in_HSE06_percent": 0}}}, "about_the_shells": "No symmetry was imposed on the runs. The approximate point group has those of the crystal's operations that keep the nearby atoms within 0.07 Å (0.2 Å in a flexible network, if its bonds match), and the main spins and their couplings within 15%, in HSE06 or on a mesh if one was run. Spins and tensors are averaged over it, since the supercell and its k-point often have less symmetry than the defect. Where they split like nuclei by more than that, the group found is too low. A shell is the nuclei of one element that lie about as far from the defect's middle and whose principal values match within about 5% of the largest, by symmetry or by chance. Its values are their mean, and its place, neighbours and axis are those of one of them. Only the defect's own atoms, those with the most spin and the most strongly coupled are given, and none that lies nearly as close to the defect's image in the next cell. The values are for one frozen structure, whose spin can be gathered on fewer atoms than ESR finds. A real centre that hops or tunnels between like distortions shows their average, and one on another of the host's sites may differ.", "approximate_point_group": "C1", "shells": [{"nucleus": "⁶⁷Zn", "count": 1, "role": "the defect's own", "place_Å": "-1.66 0.01 -0.03", "from_the_nearest_atom_with_the_most_spin_Å": 2.49, "neighbours": "4 O at 1.93 to 2.05 Å", "spin_on_each_atom": {"HSE06": 0.009, "DD-PBE0": 0.009, "r²SCAN": 0.027, "PBEsol": 0.031}, "spin_in_its_sphere_in_HSE06": {"s": -0.006, "p": -0.006, "d": 0.023}, "isotropic_a_MHz": {"HSE06": -24.6, "DD-PBE0": -24.4, "r²SCAN": -23.9, "PBEsol": -14.4}, "axial_b_MHz": {"HSE06": 2.31, "DD-PBE0": 2.31, "r²SCAN": 3.99, "PBEsol": 4.03}, "principal_values_in_HSE06_MHz": [-28.0, -25.8, -19.9], "axis_of_b_in_HSE06": "0.20 0.06 0.98", "quadrupole_coupling_eQVzz/h_MHz": {"HSE06": 8.35, "DD-PBE0": 8.38, "r²SCAN": 7.89, "PBEsol": 7.52}, "η_in_HSE06": 0.34}, {"nucleus": "⁶⁹Ga", "count": 1, "role": "the defect's own", "place_Å": "1.66 -0.01 0.03", "from_the_nearest_atom_with_the_most_spin_Å": 4.17, "neighbours": "4 O at 1.86 to 1.90 Å", "spin_on_each_atom": {"HSE06": 0.0, "DD-PBE0": 0.0, "r²SCAN": 0.0, "PBEsol": 0.0}, "isotropic_a_MHz": {"HSE06": -2.55, "DD-PBE0": -2.46, "r²SCAN": -2.76, "PBEsol": -2.65}, "axial_b_MHz": {"HSE06": 0.21, "DD-PBE0": 0.21, "r²SCAN": 0.17, "PBEsol": 0.14}, "principal_values_in_HSE06_MHz": [-2.82, -2.69, -2.14], "axis_of_b_in_HSE06": "0.81 0.15 -0.56", "quadrupole_coupling_eQVzz/h_MHz": {"HSE06": 11.5, "DD-PBE0": 11.5, "r²SCAN": 11.1, "PBEsol": 10.1}, "η_in_HSE06": 0.45}, {"nucleus": "¹⁷O", "count": 1, "role": "the one with the most spin in HSE06", "place_Å": "-1.72 -0.07 2.47", "neighbours": "1 Ga at 1.95 Å and 2 Zn at 2.04 to 2.07 Å", "spin_on_each_atom": {"HSE06": 0.749, "DD-PBE0": 0.752, "r²SCAN": 0.498, "PBEsol": 0.362}, "spin_in_its_sphere_in_HSE06": {"s": 0.012, "p": 0.618}, "isotropic_a_MHz": {"HSE06": -51.5, "DD-PBE0": -50.4, "r²SCAN": -70.8, "PBEsol": -16.9}, "core's_part_of_a_in_HSE06_MHz": 99.2, "axial_b_MHz": {"HSE06": -115, "DD-PBE0": -116, "r²SCAN": -77.4, "PBEsol": -54.5}, "principal_values_in_HSE06_MHz": [-282, 63.7, 63.4], "axis_of_b_in_HSE06": "0.14 0.06 0.99", "quadrupole_coupling_eQVzz/h_MHz": {"HSE06": -11.7, "DD-PBE0": -11.8, "r²SCAN": -6.41, "PBEsol": -3.77}, "η_in_HSE06": 0.2}, {"nucleus": "⁶⁹Ga", "count": 1, "place_Å": "-3.42 -1.02 2.58", "from_the_nearest_atom_with_the_most_spin_Å": 1.95, "neighbours": "5 O at 1.88 to 2.01 Å", "spin_on_each_atom": {"HSE06": -0.011, "DD-PBE0": -0.011, "r²SCAN": -0.009, "PBEsol": -0.005}, "spin_in_its_sphere_in_HSE06": {"s": -0.004, "p": -0.009, "d": -0.002}, "isotropic_a_MHz": {"HSE06": -69.2, "DD-PBE0": -68.6, "r²SCAN": -60.5, "PBEsol": -44.9}, "axial_b_MHz": {"HSE06": -1.16, "DD-PBE0": -1.16, "r²SCAN": -0.97, "PBEsol": -0.28}, "principal_values_in_HSE06_MHz": [-71.5, -69.2, -66.9], "quadrupole_coupling_eQVzz/h_MHz": {"HSE06": 23.3, "DD-PBE0": 23.5, "r²SCAN": 18.1, "PBEsol": 16.3}, "η_in_HSE06": 0.06}, {"nucleus": "¹⁷O", "count": 1, "place_Å": "-3.26 -0.94 0.57", "from_the_nearest_atom_with_the_most_spin_Å": 2.59, "neighbours": "3 Zn at 1.96 to 2.01 Å and 1 Ga at 2.01 Å", "spin_on_each_atom": {"HSE06": 0.112, "DD-PBE0": 0.111, "r²SCAN": 0.121, "PBEsol": 0.101}, "spin_in_its_sphere_in_HSE06": {"s": 0.003, "p": 0.102}, "isotropic_a_MHz": {"HSE06": -14.3, "DD-PBE0": -14.2, "r²SCAN": -18.4, "PBEsol": -5.0}, "core's_part_of_a_in_HSE06_MHz": 16.7, "axial_b_MHz": {"HSE06": -19.5, "DD-PBE0": -19.3, "r²SCAN": -20.6, "PBEsol": -16.6}, "principal_values_in_HSE06_MHz": [-53.2, 5.22, 5.1], "axis_of_b_in_HSE06": "0.76 0.41 0.50", "quadrupole_coupling_eQVzz/h_MHz": {"HSE06": -2.78, "DD-PBE0": -2.77, "r²SCAN": -2.86, "PBEsol": -2.44}, "η_in_HSE06": 0.34}, {"nucleus": "⁶⁷Zn", "count": 1, "place_Å": "0.08 -1.00 2.67", "from_the_nearest_atom_with_the_most_spin_Å": 2.04, "neighbours": "4 O at 1.95 to 2.04 Å", "spin_on_each_atom": {"HSE06": 0.001, "DD-PBE0": 0.002, "r²SCAN": 0.009, "PBEsol": 0.013}, "spin_in_its_sphere_in_HSE06": {"s": -0.004, "p": -0.005, "d": 0.009}, "isotropic_a_MHz": {"HSE06": -14.4, "DD-PBE0": -14.3, "r²SCAN": -14.5, "PBEsol": -10.1}, "axial_b_MHz": {"HSE06": -1.06, "DD-PBE0": -1.06, "r²SCAN": -1.65, "PBEsol": -1.62}, "principal_values_in_HSE06_MHz": [-16.5, -13.8, -13.0], "axis_of_b_in_HSE06": "0.54 0.84 -0.11", "quadrupole_coupling_eQVzz/h_MHz": {"HSE06": 13.6, "DD-PBE0": 13.7, "r²SCAN": 10.4, "PBEsol": 8.73}, "η_in_HSE06": 0.47}, {"nucleus": "¹⁷O", "count": 1, "place_Å": "0.03 -0.92 4.64", "from_the_nearest_atom_with_the_most_spin_Å": 2.92, "neighbours": "1 Zn at 1.97 Å and 3 In at 2.17 to 2.19 Å", "spin_on_each_atom": {"HSE06": 0.03, "DD-PBE0": 0.03, "r²SCAN": 0.038, "PBEsol": 0.035}, "spin_in_its_sphere_in_HSE06": {"s": 0.001, "p": 0.028}, "isotropic_a_MHz": {"HSE06": -3.74, "DD-PBE0": -3.74, "r²SCAN": -6.96, "PBEsol": -3.54}, "core's_part_of_a_in_HSE06_MHz": 4.68, "axial_b_MHz": {"HSE06": -5.68, "DD-PBE0": -5.63, "r²SCAN": -6.7, "PBEsol": -5.82}, "principal_values_in_HSE06_MHz": [-15.1, 2.01, 1.85], "axis_of_b_in_HSE06": "0.46 -0.26 0.85", "quadrupole_coupling_eQVzz/h_MHz": {"HSE06": -0.76, "DD-PBE0": -0.75, "r²SCAN": -0.76, "PBEsol": -0.73}, "η_in_HSE06": 0.62}, {"nucleus": "¹¹⁵In", "count": 1, "place_Å": "0.01 2.87 5.68", "from_the_nearest_atom_with_the_most_spin_Å": 4.68, "neighbours": "6 O at 2.15 to 2.21 Å", "spin_on_each_atom": {"HSE06": 0.0, "DD-PBE0": 0.0, "r²SCAN": 0.0, "PBEsol": 0.0}, "isotropic_a_MHz": {"HSE06": -13.1, "DD-PBE0": -12.5, "r²SCAN": -22.4, "PBEsol": -17.5}, "axial_b_MHz": {"HSE06": 0.41, "DD-PBE0": 0.41, "r²SCAN": 0.57, "PBEsol": 0.67}, "principal_values_in_HSE06_MHz": [-13.5, -13.5, -12.3], "axis_of_b_in_HSE06": "0.57 0.67 0.48", "quadrupole_coupling_eQVzz/h_MHz": {"HSE06": 143, "DD-PBE0": 143, "r²SCAN": 135, "PBEsol": 138}, "η_in_HSE06": 0.71}], "agreement_between_methods": {"about": "Each is against HSE06. The overlap is 1 − Σ|s − s′|/Σ(|s| + |s′|) over all atoms, and is 1 where their spins are the same. The counts and the mean are over the shells above that have a principal value of 5 MHz or more in HSE06, and the mean is of the changes' sizes, in the principal value whose axis lies nearest to that of HSE06's largest. DD-PBE0 has nearly HSE06's share of exact exchange in this host, so their agreement is little test.", "DD-PBE0": {"overlap_of_the_atoms'_spins": 1.0, "shells_with_the_same_sign_of_a": "7 of 7", "same_strongest_shell": true, "mean_change_in_the_largest_principal_value_percent": 1}, "r²SCAN": {"overlap_of_the_atoms'_spins": 0.75, "shells_with_the_same_sign_of_a": "7 of 7", "same_strongest_shell": true, "mean_change_in_the_largest_principal_value_percent": 24}, "PBEsol": {"overlap_of_the_atoms'_spins": 0.6, "shells_with_the_same_sign_of_a": "7 of 7", "same_strongest_shell": true, "mean_change_in_the_largest_principal_value_percent": 29}}, "host_crystal": {"space_group": "P2/m", "primitive_cell_Å": ["6.6346 0.0248 0.0275", "-1.6479 2.8543 0.0000", "1.6985 0.9806 8.6074"], "supercell_matrix": [[-2, -3, 1], [0, 3, -1], [-1, -3, -1]], "nearest_image_Å": 13.2}, "run_times": ["a rough start in PBEsol or PBEsol+U, an HSE06 relaxation, and the couplings in HSE06 and then in the three other methods, in VASP (168 atoms): 9,421 s on 32 vCPUs (AMD EPYC)."]}